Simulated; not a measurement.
{"step": "SiClF* → SiCl* + F*", "face": "C49-TiSi₂(021)", "about": "Part of a network of reactions for the thermal atomic layer deposition of TiSi2 on itself. The slab was cut from the crystal at rev-vdW-DF2's lattice (a = 3.537, b = 13.585, c = 3.572 Å), and is 8.6 Å thick, with its lowest 56% of atoms held and Si outermost. In rev-vdW-DF2 it had the lowest surface energy, by only 0.1%, of 34 endings of 9 low-index faces that aren't polar, each in its smallest cell, at chemical potentials midway between those of the film's equilibria with its two neighbouring solids. In rev-vdW-DF2's tests of this slab with Cl, CO and an adatom, a finer k-mesh than the energies' moved an energy of adsorption by up to 0.010 eV (0.7%), a wider cell (where the site was the same) by 0.01 eV (0.8%), and more held layers by 0.04 eV (3.3%), where the percentages are of those energies' mean size. By rev-vdW-DF2's static energies this ending would take up more Si even at the film's Si-poor limit, so a lone fragment here binds to a face that would probably be partly covered. The solid TiSi2 of a cycle's reactions is the usual form, against which this one's static energy is -0.015 eV an atom in rev-vdW-DF2. The film is taken to be this form of the crystal, though it may grow in another, or be amorphous.", "method": "Plane-wave PAW DFT in our DFT code. rev-vdW-DF2 made the structures and vibrations, from starts that learned potentials proposed, and r²SCAN+rVV10, optB88-vdW and RPBE are single points on those structures. optB88-vdW is close kin to rev-vdW-DF2, so their agreement shows little, and RPBE has no dispersion, so it binds large fragments too weakly. A star marks what is adsorbed. Each fragment is alone in its cell on a clean face, where a film that grows is crowded and rough. Energies are electronic, with no zero-point energy unless they say so. The slab is Ti30Si60, with its lowest 50 atoms held, in a cell of 1.36 nm² by 25 Å, with a dipole correction. Its k-mesh is 2×2 shifted for structures and 3×3 for energies, which are extrapolated from a Gaussian smearing of 0.2 eV. Each energy had a search for lower electronic states. rev-vdW-DF2's also tested for a magnet, and the other methods have spin only where it found one. Wavenumbers are with the slab held still, so by the reduced mass the stretch of a bond to one of its atoms is too low, by up to about half where that atom is much the lighter. Reactants and products are each at their lowest found, and apart, from runs that aren't among those timed here. Atoms count as bonded within 1.22 times the sum of their covalent radii plus 0.1 Å, and hollows of different stacking aren't told apart.", "search": "The learned potential PET-MAD began 18 scans and 40 guesses with the bonds half made, and refined the lowest, which it also tried at 24 other places. Another learned potential climbed from 32 copies of the lowest tops. DFT tried 4 of the lowest paths, and a lower one may exist. Moves between sites and conformers are taken to be faster than the step. One calculator jumped between all these structures, which is the likely cause of any warning on its trajectory's energy.", "known_errors": ["Against 15 barriers of small molecules on Ru, Rh, Ir and NiAl, derived from measurements (three are those of functionals that match molecular beams, one of them RPBE), the mean absolute error was 0.41 eV (46% of the mean size) in rev-vdW-DF2, 0.50 (55%) in r²SCAN+rVV10, 0.35 (39%) in optB88-vdW and 0.16 (18%) in RPBE. On average rev-vdW-DF2 put the 7 from the gas 0.56 eV (77%) too low, the 5 splittings on the surface 0.29 eV (31%) too low and the 3 recombinations 0.28 eV (22%) too high. In rev-vdW-DF2, 29 differences between them of over 0.2 eV (0.87 on average) were 58% off, and 86% had the right sign. So rev-vdW-DF2 missed our pass mark (0.2 eV and 25%, with differences under 50% off and 85% right in sign). RPBE met it. Trends between faces are barely tested. No measured case had a halogen, a precursor or a large ligand, or was on Mo or a silicide.", "A random 162 steps were searched again on PET-MAD alone, about three times as hard and from another seed. In rev-vdW-DF2 its top was over 0.1 eV lower (about 14% of a typical barrier) in 24, and that much higher in 11. Only 10 of the lower ones were converged saddles that lead to the products, and those were at most 0.5 eV lower.", "As a test of the program alone, VASP made r²SCAN+rVV10 single points on the same structures for 1099 steps of smaller fragments without spin. Its barriers differed from our DFT code's by a mean 0.004 eV (0.6% of their mean size), and by at most 0.03."], "outcome": "The top is a saddle that was converged on DFT's forces, with a negative curvature along its mode. DFT relaxations from its two sides gave the structures before and after it. Those could stop at 0.05 eV/Å, so either may be a shelf and no true minimum.", "top_above_the_reactants_eV": {"rev-vdW-DF2": 0.84, "r²SCAN+rVV10": 1.02, "optB88-vdW": 0.86, "RPBE": 0.88, "range": "0.18 eV, 20% of their mean size (0.18 eV without RPBE)"}, "reaction_energy_eV": {"rev-vdW-DF2": -0.19, "r²SCAN+rVV10": -0.17, "optB88-vdW": -0.1, "RPBE": -0.09, "range": "0.10 eV, 73% of their mean size (0.09 eV without RPBE)", "signs": "agree"}, "rates": {"about": "By transition-state theory, at kT/h over the highest in free energy of the top and the two sides, with no tunnelling, diffusion or count of equivalent paths. Where two fragments meet, a constant is per site, and is to be multiplied by both coverages. The adsorbate's atoms vibrate harmonically on a rigid slab, with imaginary modes and those under 50 cm⁻¹ raised to that, which understates the entropy of what is loosely bound.", "°C": [200, 300, 400], "forward": {"rev-vdW-DF2_zero_point_change_to_the_top_eV": -0.04, "rev-vdW-DF2_prefactor_over_the_top_at_300_°C_per_s": "4.0e+12", "log10_rate_constant_per_s": {"rev-vdW-DF2": [4.0, 5.6, 6.6], "r²SCAN+rVV10": [2.1, 3.9, 5.3], "optB88-vdW": [3.8, 5.4, 6.5], "RPBE": [3.6, 5.2, 6.3], "range": [1.9, 1.7, 1.3], "range_without_RPBE": [1.9, 1.7, 1.3]}}, "backward": {"rev-vdW-DF2_zero_point_change_to_the_top_eV": -0.01, "rev-vdW-DF2_prefactor_over_the_top_at_300_°C_per_s": "4.7e+12", "log10_rate_constant_per_s": {"rev-vdW-DF2": [1.9, 3.8, 5.1], "r²SCAN+rVV10": [0.1, 2.3, 3.9], "optB88-vdW": [2.6, 4.3, 5.6], "RPBE": [2.5, 4.3, 5.5], "range": [2.5, 2.0, 1.7], "range_without_RPBE": [2.5, 2.0, 1.7]}}}, "in_rev-vdW-DF2": {"apart": {"SiClF*": "Si to 2 Si", "F*": "F to 1 Si and 1 Ti", "SiCl*": "Si to 4 Si and 2 Ti"}, "along_the_path": {"before": {"eV_against_the_top_on_the_structures_mesh": -0.41, "parting_F1–Si2_Å": 1.63, "bonded": "Si to 2 Si and 1 Ti"}, "top": {"eV_against_the_top_on_the_structures_mesh": 0.0, "parting_F1–Si2_Å": 2.06, "bonded": "F to 1 Si; Si to 3 Si and 1 Ti"}, "after": {"eV_against_the_top_on_the_structures_mesh": -0.54, "parting_F1–Si2_Å": 3.53, "bonded": "F to 1 Si; Si to 2 Si and 2 Ti"}}, "at_the_top": {"bonds_to_the_slab_Å": {"F1–Si(s)": [1.82], "Si2–Si(s)": [2.36, 2.65, 2.92], "Si2–Ti(s)": [2.49]}, "own_bonds_Å": {"F1–Si2": 2.06, "Si2–Cl3": 2.06}, "bader_charge_e": -0.69, "bader_charges_e": {"F1": -0.89, "Si2": 0.9, "Cl3": -0.71}, "work_function_eV": {"clean": 4.95, "with_it": 5.07}, "d_band_centre_of_the_bonded_atoms_when_clean_eV": 1.01, "largest_move_of_a_slab_atom_Å": 0.19, "wavenumbers_cm-1": "197i 56 83 137 140 199 233 402 556", "structure_Å": "F1 0.00 0.00 1.71; Si2 1.94 -0.27 1.07; Cl3 2.66 0.08 2.97; Si(s) -0.79 -0.13 0.08; Ti(s) 1.51 0.04 -1.36; Si(s) 4.14 0.26 -0.30; Si(s) 1.75 -2.44 0.16"}}, "run_times": ["a search for a fragment's poses with the learned potential PET-MAD (93 atoms): 687 s on 16 vCPUs (Intel Xeon).", "a search for a step's saddles with the learned potential PET-MAD (93 atoms): 1,388 s on 16 vCPUs (AMD EPYC).", "rev-vdW-DF2 search for a saddle and its ends in our DFT code, with the learned potential PET-MAD choosing the steps, 2 runs (93 atoms): 443 to 562 s each on 16 vCPUs (AMD EPYC).", "rev-vdW-DF2 relaxation of a slab in our DFT code (90 atoms): 52 s on 16 vCPUs (Intel Xeon).", "rev-vdW-DF2 single point on a slab in our DFT code, with a search for lower electronic states, 3 runs (90 to 93 atoms): 31 to 321 s each on 16 vCPUs (AMD EPYC, Intel Xeon).", "r²SCAN+rVV10 single point on a slab in our DFT code, with a search for lower electronic states, 2 runs (90 to 93 atoms): 119 to 164 s each on 16 vCPUs (AMD EPYC).", "optB88-vdW single point on a slab in our DFT code, with a search for lower electronic states, 2 runs (90 to 93 atoms): 33 to 34 s each on 16 vCPUs (AMD EPYC).", "RPBE single point on a slab in our DFT code, with a search for lower electronic states, 2 runs (90 to 93 atoms): 33 to 44 s each on 16 vCPUs (AMD EPYC).", "searches for saddles and their ends with a learned potential, and not DFT (93 atoms): 10 s on one shared H100.", "rev-vdW-DF2 force constants of an adsorbate by finite differences in our DFT code (93 atoms): 325 s on 16 vCPUs (Intel Xeon)."]}